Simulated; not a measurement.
{"material": "amorphous In₆₅Si₂₃Ga₁₂ oxide", "family": "amorphous oxide semiconductors", "design": {"base": "In", "second": "Ga", "second_percent": 12, "third": "Si", "third_percent": 23, "fourth": null, "fourth_percent": 0}, "nominal_atomic_percent": {"Ga": 4.59, "In": 24.86, "O": 61.76, "Si": 8.8}, "method": "One cell of this glass, which learned potentials quenched from the melt and DFT then relaxed. One cell's values scatter about the glass's. Springs kept the hot anions from pairing. So fast a quench leaves more disorder than a real glass has, and the composition may really crystallise or unmix. VASP then calculated the cells in r²SCAN+rVV10 at one k-point, without spin. A cell counts as relaxed if no force is over 0.15 eV/Å. A learned potential proposes how the ions follow a strain or a field, and directions in which it slides are pinned. That can leave one cell's modulus a fifth too high. The moduli are Voigt's averages, an upper bound. Neighbours are counted within 1.32 times the cation's usual distance to its three nearest anions, and their means are over the cations. The mean bond length averages each kind of bond's median. The formation energy is from the elements' crystals and molecules, whose runs had their own cutoff and k-meshes, with no correction. The electrons' responses are plain r²SCAN's. The spectrum is of independent electrons on a finer mesh, with the empty bands raised by HSE06's shift. Tauc's line is fitted where α is 30,000 to 200,000 per cm, and no gap is given where it ends well below the cells' lowest transitions. The index is at 633 nm, from ε∞ in a finite field, with that spectrum's dispersion.", "check_against_measurements": {"summary": "Against measurements on dense films and bulk glasses of oxides and oxynitrides, this method's mean error, and its root-mean-square error in a change, were: density 1% low and 5% (45 cases); Young's modulus 18% low and 21% (29 cases); index 1% high and 3% (34 cases); dielectric constant κ 3% low and 37% (76 cases); Tauc gap 13% low and 23% (31 cases, and 1 with no value). Over amorphous materials of all sorts, they were 1% high and 2% for 50 bond lengths, and 1% high and 13% for 53 coordination numbers. No formation energy or thermal conductivity was compared.", "properties": {"density": {"bar": "met", "least_change_taken_as_resolved": "12%"}, "Young's modulus": {"bar": "missed, with an error in a change of 21% (23% among films), against a bar of 11% and 64% for predicting no change", "least_change_taken_as_resolved": "26%"}, "refractive index": {"bar": "missed, with an error in a change of 4.1% among films, against a bar of 3.5% and 19% for predicting no change", "least_change_taken_as_resolved": "7%"}, "dielectric constant κ": {"bar": "missed, with an error in a change of 37% (45% among films), against a bar of 15% and 90% for predicting no change", "least_change_taken_as_resolved": "57%"}, "mean bond length": {"bar": "missed, with an error in a change of 2.7% among films, against a bar of 2% and 22% for predicting no change", "least_change_taken_as_resolved": "4%"}, "mean coordination number": {"bar": "missed, with an error in a change of 13% (15% among films), against a bar of 10% and 69% for predicting no change", "least_change_taken_as_resolved": "17%"}}}, "atoms_in_the_cell": {"Ga": 5, "In": 25, "O": 63, "Si": 9}, "density_g_per_cm3": 5.648, "youngs_modulus_gpa": 102.471, "mean_coordination": 5.128, "mean_bond_length_angstrom": 2.032, "formation_energy_ev_per_atom": -2.117, "bulk_modulus_gpa": 96.81, "shear_modulus_gpa": 38.71, "failures": [], "structure_from_the_learned_potential": {"cubic_cell_side_angstrom": 11.012, "positions_angstrom": {"Ga": [[5.258, 8.086, 10.907], [0.52, 6.955, 3.654], [5.846, 0.015, 10.03], [6.487, 5.734, 6.979], [9.393, 10.835, 10.867]], "In": [[1.446, 0.817, 5.343], [7.256, 6.668, 1.896], [7.813, 10.26, 4.436], [3.765, 5.259, 8.891], [10.398, 8.536, 6.7], [1.824, 9.495, 3.025], [2.729, 0.079, 0.386], [0.953, 6.68, 9.414], [1.072, 3.171, 10.566], [5.573, 0.768, 6.637], [7.264, 1.555, 1.326], [6.416, 3.991, 3.953], [4.469, 3.142, 0.679], [8.691, 7.564, 10.105], [3.012, 1.475, 8.547], [9.567, 4.175, 3.426], [2.527, 6.489, 5.975], [6.552, 3.221, 8.79], [7.993, 7.143, 4.905], [3.619, 3.426, 5.811], [3.676, 8.835, 8.683], [4.639, 1.192, 3.441], [1.781, 3.676, 3.272], [5.351, 9.402, 2.697], [3.782, 6.065, 2.601]], "O": [[9.929, 6.327, 8.994], [5.26, 1.269, 8.695], [1.114, 1.432, 1.085], [7.009, 8.382, 3.435], [2.929, 2.067, 10.502], [6.988, 10.17, 6.52], [2.458, 7.245, 8.046], [1.024, 2.805, 5.829], [5.297, 4.467, 7.485], [8.284, 5.655, 0.253], [5.115, 4.15, 10.072], [6.507, 5.683, 5.171], [4.076, 9.989, 7.061], [4.929, 10.344, 4.69], [0.529, 0.157, 3.411], [9.702, 9.034, 0.294], [2.802, 2.032, 4.021], [7.042, 8.035, 0.292], [5.394, 2.42, 5.077], [9.777, 2.244, 6.971], [5.292, 1.146, 0.433], [8.72, 6.083, 3.261], [0.273, 8.745, 8.633], [4.578, 7.119, 9.562], [7.945, 4.92, 7.928], [1.029, 2.456, 8.481], [10.827, 8.331, 2.625], [2.133, 10.602, 9.155], [2.97, 4.273, 1.652], [8.338, 3.563, 5.024], [3.575, 10.623, 2.312], [7.765, 3.034, 10.48], [10.721, 4.547, 7.446], [1.972, 4.957, 9.934], [6.086, 9.463, 8.9], [10.591, 0.185, 9.574], [7.235, 2.104, 7.054], [3.985, 7.876, 5.379], [0.451, 10.687, 6.992], [9.155, 8.878, 5.118], [2.702, 4.742, 7.109], [5.753, 5.386, 2.482], [4.323, 9.78, 10.569], [5.677, 2.705, 2.407], [2.255, 7.411, 3.068], [0.753, 7.45, 5.432], [6.611, 7.578, 7.043], [9.351, 6.56, 6.448], [9.587, 0.732, 1.514], [8.293, 3.493, 1.868], [0.357, 5.167, 3.538], [3.396, 1.47, 6.584], [4.673, 7.784, 1.617], [3.176, 5.002, 4.42], [8.602, 1.027, 4.922], [10.27, 3.861, 0.087], [10.91, 2.617, 3.022], [6.617, 0.111, 2.842], [7.611, 0.149, 10.733], [2.367, 9.96, 5.005], [1.29, 9.56, 0.913], [0.367, 7.075, 0.311], [8.566, 8.787, 8.314]], "Si": [[0.556, 10.367, 8.599], [0.175, 3.009, 7.196], [8.483, 2.201, 5.991], [10.997, 1.187, 2.245], [0.072, 8.466, 1.005], [7.075, 9.012, 7.686], [8.704, 4.065, 0.333], [9.444, 5.517, 7.663], [3.825, 9.452, 5.556]]}}, "structure_relaxed_by_dft": {"cubic_cell_side_angstrom": 10.961, "positions_angstrom": {"Ga": [[5.215, 8.028, 10.853], [0.456, 6.936, 3.652], [5.812, 0.006, 9.983], [6.442, 5.691, 6.938], [9.351, 10.797, 10.807]], "In": [[1.446, 0.807, 5.317], [7.248, 6.643, 1.895], [7.811, 10.226, 4.386], [3.735, 5.231, 8.833], [10.345, 8.496, 6.691], [1.824, 9.437, 3.008], [2.727, 0.083, 0.382], [0.941, 6.652, 9.379], [1.079, 3.163, 10.555], [5.548, 0.755, 6.593], [7.239, 1.544, 1.318], [6.406, 3.97, 3.908], [4.457, 3.144, 0.675], [8.627, 7.541, 10.049], [3.003, 1.495, 8.505], [9.538, 4.161, 3.452], [2.501, 6.453, 5.925], [6.522, 3.182, 8.755], [7.938, 7.128, 4.891], [3.67, 3.43, 5.814], [3.644, 8.796, 8.629], [4.621, 1.182, 3.413], [1.781, 3.652, 3.292], [5.341, 9.358, 2.653], [3.758, 6.038, 2.593]], "O": [[9.869, 6.297, 8.962], [5.228, 1.267, 8.653], [1.099, 1.414, 1.076], [6.986, 8.334, 3.391], [2.928, 2.075, 10.46], [6.971, 10.129, 6.461], [2.434, 7.215, 7.993], [0.997, 2.793, 5.775], [5.243, 4.398, 7.405], [8.23, 5.636, 0.249], [5.101, 4.142, 10.01], [6.461, 5.65, 5.127], [4.088, 9.939, 7.016], [4.926, 10.286, 4.646], [0.513, 0.138, 3.402], [9.65, 8.994, 0.275], [2.795, 2.0, 3.993], [6.998, 8.023, 0.303], [5.399, 2.393, 5.045], [9.735, 2.207, 6.974], [5.245, 1.124, 0.446], [8.728, 6.081, 3.257], [0.276, 8.709, 8.63], [4.589, 7.067, 9.471], [7.88, 4.883, 7.918], [1.04, 2.458, 8.448], [10.744, 8.318, 2.616], [2.146, 10.56, 9.105], [2.938, 4.249, 1.643], [8.311, 3.586, 5.056], [3.558, 10.565, 2.298], [7.71, 3.003, 10.474], [10.66, 4.525, 7.407], [1.967, 4.942, 9.909], [6.063, 9.424, 8.843], [10.562, 0.224, 9.533], [7.205, 2.075, 7.041], [3.989, 7.814, 5.335], [0.453, 10.629, 6.955], [9.129, 8.848, 5.089], [2.648, 4.706, 7.077], [5.728, 5.364, 2.438], [4.292, 9.717, 10.516], [5.656, 2.694, 2.388], [2.215, 7.36, 3.069], [0.733, 7.432, 5.429], [6.583, 7.542, 6.987], [9.284, 6.524, 6.42], [9.52, 0.738, 1.514], [8.245, 3.5, 1.906], [0.375, 5.138, 3.598], [3.378, 1.465, 6.541], [4.591, 7.752, 1.606], [3.206, 4.973, 4.404], [8.551, 1.071, 4.854], [10.215, 3.834, 0.104], [10.861, 2.608, 3.016], [6.609, 0.104, 2.806], [7.571, 0.152, 10.657], [2.367, 9.901, 4.983], [1.286, 9.512, 0.894], [0.356, 7.016, 0.334], [8.543, 8.754, 8.256]], "Si": [[0.565, 10.33, 8.567], [0.18, 2.994, 7.163], [8.45, 2.199, 5.98], [10.936, 1.179, 2.244], [0.061, 8.425, 0.999], [7.049, 8.978, 7.629], [8.653, 4.05, 0.36], [9.381, 5.483, 7.635], [3.828, 9.393, 5.513]]}}, "run_times": ["melt and quench on the learned potential PET-MAD-S 1.6 (with VASP's single points, to correct its pressure), 6 runs (102 atoms): 2,208 to 5,490 s each on 16 vCPUs (AMD EPYC, Intel Xeon).", "r²SCAN+rVV10 relaxation in VASP, 6 runs (102 atoms): 821 to 9,416 s each on 16 vCPUs (AMD EPYC, Intel Xeon).", "r²SCAN response to a field in VASP, 4 runs (102 atoms): 1,290 to 2,453 s each on 16 vCPUs (AMD EPYC, Intel Xeon).", "r²SCAN+rVV10 force constants in VASP, 4 runs (102 atoms): 1,149 to 2,009 s each on 16 vCPUs (AMD EPYC, Intel Xeon).", "r²SCAN+rVV10 elastic constants in VASP, 6 runs (102 atoms): 2,372 to 4,039 s each on 16 vCPUs (AMD EPYC, Intel Xeon).", "HSE06 levels in VASP, 4 runs (102 atoms): 186 to 346 s each on 16 vCPUs (AMD EPYC, Intel Xeon).", "r²SCAN optical spectrum in VASP, 4 runs (102 atoms): 1,228 to 2,368 s each on 16 vCPUs (AMD EPYC)."]}